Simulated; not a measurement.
{"formula": "Sr5AuZn4", "space_group": "P4/mmm", "property": "electric field gradients and quadrupole couplings", "method": {"name": "r²SCAN", "program": "dft", "known_error": "These runs use's own PAW data, which differ from the ground state's."}, "notes": ["The gradients are for atoms at rest. Vzz is the tensor's principal value of largest size. A coupling is the size of eQVzz/h, for the isotope's tabulated quadrupole moment Q (Stone, IAEA, INDC(NDS)-0833, 2021). A site's number counts its element's sites in the structure's order.", "Spin–orbit coupling is left out, which can move the gradients at and beside Au. In our tests it moved some heavy elements' by next to nothing, and Bi's in Bi₂Se₃ by over half."], "values": {"sites": {"Sr1": {"Vzz_1e21_V_per_m2": null}, "Sr2": {"Vzz_1e21_V_per_m2": null}, "Sr3": {"Vzz_1e21_V_per_m2": 0.29, "asymmetry": 0.0, "isotope": "87Sr", "quadrupole_coupling_size_MHz": 2.16, "highest_NQR_line_MHz": 0.36}, "Au": {"Vzz_1e21_V_per_m2": -5.79, "asymmetry": 0.0, "Vzz_axis": "along c", "isotope": "197Au", "quadrupole_coupling_size_MHz": 76.5, "highest_NQR_line_MHz": 38.3}, "Zn1": {"Vzz_1e21_V_per_m2": -0.32, "asymmetry": 0.0, "isotope": "67Zn", "quadrupole_coupling_size_MHz": 0.953, "highest_NQR_line_MHz": 0.286}, "Zn2": {"Vzz_1e21_V_per_m2": 0.5, "asymmetry": 0.0, "isotope": "67Zn", "quadrupole_coupling_size_MHz": 1.48, "highest_NQR_line_MHz": 0.443}}}, "structure": {"cell": {"a": 3.865, "c": 19.359}, "sites": [["Sr", "1a", 0, 0, 0], ["Sr", "2g", 0, 0, 0.201], ["Sr", "2g", 0, 0, 0.4033], ["Au", "1d", 0.5, 0.5, 0.5], ["Zn", "2h", 0.5, 0.5, 0.101], ["Zn", "2h", 0.5, 0.5, 0.3]], "relaxed_in": "r²SCAN", "starting_structure": "a calculated one from the Alexandria database"}, "ground_state": {"method": "r²SCAN", "program": "dft", "energy_above_hull_meV_per_atom": 51, "magnetic_order": "none"}, "notes_on_the_results": {"notes": ["In 10²¹ V/m², Vzz comes out as under 0.005 in size at Sr1 and +0.04 (asymmetry 0.00) at Sr2. That isn't given as a value, since it changes much with the k-points.", "By Löwdin's projections in the DFT code, Au's d orbitals hold 9.72 electrons, and dxy + dx²−y² − (dxz + dyz)/2 − dz² is 0.00, with z along the axis of Vzz. These counts move charge from anions to cations, so they compare only between sites with like neighbours, and to about 0.03 electron. A positive imbalance makes Vzz more positive, but uneven p orbitals, which aren't counted, often outweigh it.", "The gradient at Au is less sure than the known error says. Those of linear gold(I) were 11 to 38% too small, and those of square-planar gold(III) up to 1.9 mm/s off, most of all where the measured one is near zero.", "At Sr3, Zn1 and Zn2, a coarser mesh of k-points may change the gradient by up to a quarter, or by 0.04 × 10²¹ V/m² where it is small."]}, "run_times": {"this_property": ["r²SCAN single point with electric field gradients (10 atoms, 1,350 k-points): 62 s on 4 vCPUs (Intel Xeon).", "r²SCAN single point with electric field gradients on a coarser k-mesh as a check (10 atoms, 676 k-points): 44 s on 4 vCPUs (Intel Xeon).", "r²SCAN single point (10 atoms, 324 k-points): 16 s on 4 vCPUs (AMD EPYC).", "Together these used 8.1 vCPU-minutes."]}}